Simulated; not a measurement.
{"formula": "Pa3Rh3Sb4", "space_group": "I-43d", "property": "point defect", "of": {"defect": "Ge on Sb's site"}, "method": {"name": "HSE06 supercell at one k-point, with the atoms held where r²SCAN left them after a search in PBEsol, and corrected for its size", "program": "VASP 6.6.1, with our DFT code for the band gap and the permittivities, and pydefect 0.10.1 for the correction"}, "notes": ["Charges from +1 to −1 were calculated, in a supercell of 60 atoms whose images lie 9.6 Å apart. There, at one mean-value k-point, away from Γ, VASP relaxed eight defect structures with PBEsol, and then, with r²SCAN, the best at each charge that the defect held. A relaxation stops, often at its first step in the second functional, once it is predicted to gain under 4 meV more in the first or 8 meV in the second, and that gain is counted. One that runs out of steps may have up to 50 meV left. The size correction (after Kumagai and Oba) uses a static permittivity of 54.", "Only the nearest neighbours are listed, so longer bonds may be left out.", "A shallow level's depth isn't the hybrid's own, since the model takes its mass and permittivity from the study in r²SCAN.", "The remaining notes are on the crystal's structure and ground state.", "Few compounds of Pa have been made, so a missing competing phase is likelier than usual."], "caution": "Some of these results are doubtful; see the notes after them.", "values": {"host_band_gap_eV": 0.91, "stable_charges": [0, -1], "transition_levels": [{"charges": "0/-1", "above_valence_band_eV": 0.0, "below_conduction_band_eV": 0.91, "kind": "shallow acceptor"}]}, "structure": {"cell": {"a": 9.608}, "sites": [["Pa", "12a", 0.375, 0, 0.25], ["Rh", "12b", 0.875, 0, 0.25], ["Sb", "16c", 0.0854, 0.0854, 0.0854]], "relaxed_in": "r²SCAN", "starting_structure": "a calculated one from the Alexandria database"}, "ground_state": {"method": "r²SCAN", "program": "our DFT code", "energy_above_hull_meV_per_atom": 0, "magnetic_order": "none"}, "notes_on_the_results": {"notes": ["VASP then ran HSE06 on two of the defect's structures and on the perfect cell, with the atoms held. Those are the states that were stable in r²SCAN or might become so, and the hybrid hasn't tested any other charge. The valence-band top is the perfect cell's highest level, moved by r²SCAN's step from its k-point to the true top, and the gap of 0.9 eV is HSE06's by our DFT code. These values leave out spin–orbit coupling, which narrows the ground state's gap by 0.08 eV.", "As the Fermi level rises through the gap, the defect's charge goes from 0 to −1. (0/−1) is shallow: no deeper state of its hole was found, and a hydrogen-like model with a calculated band mass of 1.1 free-electron masses binds it by under 0.01 eV. No positive state was found to be stable in the gap.", "Counting from the valence-band top, the study from r²SCAN's energies, in the same gap, has (0/−1) shallow, under 0.01 eV from the valence-band top by a hydrogen-like model.", "At a charge of −1, it has 3 Rh at 2.61 Å, where Sb had 3 Rh at 2.69 Å.", "In HSE06 some of the charge is in a band at a charge of 0, so that state is left out.", "Much of the conduction-band bottom lies on Pa, whose 5f levels r²SCAN misplaces, so the defect's levels are less sure than usual. This method can miss carriers that trap themselves on low-spin Co in its oxides, so it may miss one on Rh here, and a shallow level may in truth be deep.", "These further numbers aren't settled. A state at a charge of 0 isn't counted, since some of the charge is in a band. If it is counted, then by HSE06's own states, at 0 and −1, (0/−1) lies 0.09 eV above the valence-band top. The energy of so spread a hole depends on the cell. At its one k-point, the perfect crystal's highest filled level lies 0.09 eV below the valence-band top, and the hole gains up to 0.10 eV by exchange with itself.", "The remaining notes are on the crystal's structure and ground state.", "The ground state's band edges weren't searched for again with spin–orbit coupling, so its gap with that may be too wide.", "In r²SCAN, a gap as narrow as this crystal's is often half the real one, or less."], "on_the_method": {"known_error": "Only two deep acceptors' levels were checked, which were 0.06 and 0.13 eV deeper than measured."}}, "run_times": {"this_property": ["Our DFT code, r²SCAN single point (20 atoms, 3×3×3 k-mesh): 23 s on 4 vCPUs (Intel Xeon).", "Our DFT code, HSE06 single point with band energies (20 atoms, 32 k-points, bands at 3 k-points): 2.8 min on 16 vCPUs (AMD EPYC).", "Our DFT code, r²SCAN single point with band energies (20 atoms, 4×4×4 k-mesh, bands at 4 k-points): 54 s on 4 vCPUs (Intel Xeon).", "Our DFT code, r²SCAN DFPT Γ-point phonons, permittivity and Born charges with their ground state (20 atoms, 5×5×5 k-mesh, 8×8×8 k-mesh for the field's response in a reduced basis): 22 min on 32 vCPUs (Intel Xeon).", "pydefect, finite-size charge corrections, 8 runs: 2 s each on 4 vCPUs, summing to 16 s.", "Its runs, timed or not, include those on the perfect crystal, and the semilocal search for the defect's structures."]}}